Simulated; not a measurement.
{"formula": "FeNi", "space_group": "Pmmn", "property": "magnetocrystalline anisotropy and orbital moments", "method": {"name": "r²SCAN with spin–orbit coupling, in the projected form, by second variation, summed by tetrahedra", "program": "dft", "known_error": "On 20 ferromagnetic metals in our tests, given their measured structures and orders, it had the measured easy direction for 16 and the anisotropy constant within a factor of two for 10, but another order can reverse its sign. r²SCAN has no unique form for spins that can tilt. On 60 random magnets with small cells, in the DFT code but with smearing, older PAW data and coarser k-meshes, the spin–orbit part in its multicollinear form, which we trust less, differed from the projected form's by a median of 21%, and had the other sign for 6. In the projected form, second variation came within 10% of self-consistent runs for 56 of the 58 of those that had both."}, "notes": ["The anisotropy field is 2K/M, the magnetic hardness is √(K/μ₀M²), and the bound on the energy product is for a coercivity as large as that field.", "The anisotropy is for 0 K, and includes the dipolar energy. We haven't tested the orbital moments against measurements.", "The remaining notes are on the crystal's structure and ground state.", "r²SCAN puts the magnetic metals Cr, Fe and Co too low in energy beside many of their compounds, so one that has been made can seem unstable, most of all where that element is among its competing phases.", "r²SCAN can give a metal moments that are too large, or that the real one lacks, and can choose the wrong order."], "caution": "The crystal's structure or ground state is in some doubt; see the notes after the results.", "structure": {"origin_choice": 2, "cell": {"a": 2.602, "b": 3.275, "c": 5.281}, "sites": [["Fe", "2a", 0.25, 0.25, 0.1371], ["Ni", "2a", 0.25, 0.25, 0.6261]], "relaxed_in": "r²SCAN", "starting_structure": "a calculated one from the Alexandria database"}, "values": {"anisotropy_constant_MJ_per_m3": 0.47, "anisotropy_energy_meV_per_magnetic_atom": 0.033, "easy_axis": "a", "hard_axis": "b", "direction_is_clear_of_the_k_point_error": true, "anisotropy_field_T": 0.65, "magnetic_hardness_parameter": 0.42, "bound_on_the_energy_product_kJ_per_m3": 610, "spin_magnetisation_T": 1.83, "orbital_moments_μB": {"spins along a": {"Fe": 0.044, "Ni": 0.045}, "spins along c": {"Fe": 0.05, "Ni": 0.053}}}, "measured": ["Measured on FeNi (L1_0, P4/mmm): magnetic anisotropy constant 1.3 MJ/m³ (298 K).", "Measured on FeNi (L1_0, P4/mmm): magnetic anisotropy constant 1.3 MJ/m³ (uniaxial Ku, partially ordered, order parameter 0.4).", "Measured on Ni50Fe50 (fcc, Fm-3m): saturation magnetisation 1.6 T.", "Measured on Fe50Ni50 (Fm-3m): saturation magnetisation 1.6 T (300 K, saturation flux density, quasi-static)."], "ground_state": {"method": "r²SCAN", "program": "dft", "energy_above_hull_meV_per_atom": 62, "magnetic_order": "ferromagnetic"}, "notes_on_the_results": {"notes": ["Spin–orbit coupling is added to the collinear state by second variation. In r²SCAN the spin moments within atomic spheres are Fe 2.96, Ni 0.76 μB. The magnetic atoms are taken to be those of Fe and Ni.", "The easiest direction is a. Spins along c cost 0.0333 meV per magnetic atom more, and along b, the hardest, 0.0438. The barrier between the first two is K = 0.47 MJ/m³, to within about 0.03 from the k-points and how they are summed.", "In meV per magnetic atom, the energy along c less that along a is made of +0.0132 from spin–orbit coupling in second variation with smearing, +0.0017 from removing the smearing and +0.0184 from the dipolar fields between the atoms (without a sample's shape). Half the change in each element's spin–orbit energy is Fe −0.0037, Ni +0.0170. That splits what two elements cause together equally between them, and would add up to the first part if second order were exact.", "Orbital moments are means over a site's atoms, projected on orthogonalised (Löwdin) atomic orbitals, in second variation, and positive where parallel to the atom's spin.", "The dipolar part is summed over the spin density of the run without spin–orbit coupling. It leaves out each atom's field on itself, taking an atom to be all the points that lie nearest to it. With touching spheres as the atoms, it would be +0.0180 meV per magnetic atom, in place of +0.0184.", "In its projected form, r²SCAN sees the spin density only along the direction that is being tested, so a tilt of the spins away from that direction has no exchange field.", "The finest k-mesh has 6,912 points. The directions' energies are summed on it by tetrahedra, which have no smearing but converge more slowly with the k-mesh. The density, the spin and orbital moments and the elements' shares have a Gaussian smearing of 0.1 eV. The PAW data and the cutoff, of 561 eV, are the defaults of the DFT code.", "The remaining notes are on the crystal's structure and ground state.", "The crystal lies 62 meV per atom above another structure of this formula, a measured one (COD 9010017) in space group P4/mmm."]}, "run_times": {"this_property": ["r²SCAN single point (4 atoms, 864 k-points, spin-polarised): 21 s on 4 vCPUs (Intel Xeon).", "NumPy and SciPy, dipolar sum over the spin density: 2 s on 4 vCPUs (Intel Xeon).", "r²SCAN single point with force-theorem magnetic anisotropy, continued from the converged state (4 atoms, 864 k-points, 6,912-point k-mesh for the non-self-consistent bands, spin-polarised): 2.9 min on 4 vCPUs (Intel Xeon).", "Together these used 13 vCPU-minutes."]}}